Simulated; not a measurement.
{"material": "amorphous Al₅₄Ca₃₀Si₁₆ oxynitride with 38% N", "nominal_atomic_percent": {"Al": 24.53, "Ca": 13.63, "N": 20.74, "O": 33.84, "Si": 7.27}, "how_its_cells_were_made": "The learned potential PET-MAD-S 1.6 cooled 6 melts of about 99 atoms (starting temperature 3500 to 3900 K) at 77 to 85 K/ps, with its pressure corrected to DFT's, to 45% of their starting temperature, and then to 300 K in a few ps. VASP, in r²SCAN+rVV10 without spin, then relaxed each glass's atoms and volume at 0 K. Springs kept the hot anions from pairing. So fast a quench leaves more disorder than a real glass has, and the composition may really crystallise or unmix.", "cell": "Number 2 of 6. One cell's values scatter about the glass's.", "atoms_in_the_cell": {"Al": 24, "Ca": 13, "N": 20, "O": 33, "Si": 7}, "structure": {"method": "A learned potential's quench, last relaxed in r²SCAN+rVV10 by our DFT code.", "cubic_cell_side_angstrom": 10.77, "positions_angstrom": {"Al": [[7.75, 10.57, 7.35], [9.16, 9.85, 10.31], [5.51, 5.11, 10.41], [3.61, 9.16, 0.11], [0.79, 2.75, 2.42], [8.0, 5.27, 6.14], [0.01, 5.81, 2.11], [3.49, 8.01, 4.92], [1.85, 8.63, 2.32], [10.27, 0.19, 1.61], [2.51, 6.39, 0.02], [0.73, 1.57, 9.67], [0.32, 6.89, 9.71], [9.75, 8.12, 1.49], [10.69, 4.03, 10.66], [4.84, 10.22, 6.91], [6.3, 1.22, 5.0], [6.24, 3.28, 2.07], [5.94, 10.14, 9.67], [8.99, 2.56, 7.81], [2.43, 6.28, 7.45], [10.74, 4.56, 7.81], [7.87, 5.36, 1.17], [5.9, 1.95, 8.15]], "Ca": [[2.55, 2.56, 6.84], [9.49, 7.81, 6.14], [6.79, 10.09, 2.02], [8.1, 5.36, 9.08], [5.07, 7.06, 2.06], [5.14, 4.85, 4.3], [1.96, 5.42, 4.59], [1.87, 9.28, 7.98], [9.9, 3.38, 4.77], [3.59, 2.9, 0.49], [5.91, 7.46, 7.47], [7.95, 2.09, 10.58], [1.31, 0.08, 4.23]], "N": [[8.98, 6.54, 2.0], [8.93, 9.72, 1.41], [2.98, 7.82, 1.11], [9.1, 0.96, 7.02], [6.89, 5.05, 2.69], [0.52, 4.4, 3.1], [6.2, 0.71, 6.81], [8.9, 5.87, 4.74], [7.22, 1.68, 1.88], [6.9, 7.75, 3.72], [10.02, 1.63, 2.81], [2.06, 7.05, 9.06], [2.65, 10.32, 10.01], [7.72, 2.35, 4.54], [4.53, 3.25, 2.59], [5.09, 1.07, 9.56], [4.98, 8.82, 5.66], [10.48, 3.13, 8.97], [0.72, 5.67, 0.32], [7.73, 10.21, 9.23]], "O": [[3.22, 3.61, 4.91], [3.83, 6.58, 3.94], [3.37, 0.32, 7.45], [1.44, 4.83, 6.93], [0.67, 0.45, 8.25], [10.2, 6.07, 8.47], [2.5, 2.09, 9.26], [5.81, 5.3, 8.7], [6.1, 3.62, 0.29], [5.35, 9.34, 0.41], [3.85, 5.26, 0.1], [5.09, 9.23, 8.41], [2.27, 7.49, 6.17], [0.94, 2.71, 0.61], [7.9, 6.58, 7.28], [7.41, 2.84, 8.52], [8.94, 4.24, 0.28], [6.77, 6.25, 0.09], [4.68, 3.14, 7.63], [0.17, 9.79, 6.16], [2.23, 1.9, 3.11], [10.13, 8.25, 10.37], [6.65, 10.42, 4.19], [7.61, 9.1, 6.22], [4.05, 5.7, 6.96], [10.19, 0.62, 10.59], [2.61, 9.07, 3.84], [0.45, 7.55, 2.47], [0.68, 1.65, 5.86], [0.95, 10.14, 2.08], [6.33, 4.66, 6.22], [9.22, 4.09, 6.87], [4.52, 1.39, 4.62]], "Si": [[3.45, 0.72, 9.14], [5.18, 4.63, 7.37], [6.54, 8.94, 4.89], [7.93, 6.35, 3.44], [3.64, 2.49, 3.77], [10.69, 0.51, 6.8], [8.33, 1.81, 3.1]]}}, "density": {"method": "The volume that VASP's r²SCAN+rVV10 gave after the learned potential's quench.", "known_error": "It was 4% from the measured density (root mean square) in 45 oxide glasses and dense films.", "g_per_cm3": 2.89}, "thermal_conductivity": {"method": "Calculated by the harmonic theory of Allen and Feldman, in r²SCAN+rVV10 without spin, by our plane-wave PAW DFT code. That relaxed the cell's atoms again at its volume, to 0.003 eV/Å, and found its force constants by perturbation theory, at 500 eV and Γ. They were interpolated to 4×4×4 wavevectors, with the long-ranged forces of the Born charges. A mode's diffusivity sums its couplings to the others by the heat flux, and we gave that sum's delta function a Gaussian's standard deviation of 1.4 meV, which is four spacings of the lower half of the modes. The modes have Bose–Einstein statistics, and the structure is frozen at every temperature. Anharmonicity, the long free paths of sound waves, any electrons' heat and a film's interfaces are left out.", "known_error": "It usually reads low, and it failed its check on films. For about 55 bulk oxide glasses at room temperature, it gave a median 0.8 of the measured value, and 0.65 to 1.1 for eight in ten. About a quarter of those were measured as diffusivities, which we multiplied by our own heat capacities. For 19 oxide and nitride films the median was 0.8 too, but that range was 0.5 to 1.6, and it predicted the changes between one laboratory's films no better than assuming none. In–Zn and In–Ga–Zn oxides read 0.45 to 0.75, and no oxide of Hf or Zr could be checked. Other temperatures are nearly unchecked, and the cold values can be much lower still, as Si₃N₄'s was at 100 K.", "at_300_k_w_per_m_k": 1.05, "along_x_y_and_z_at_300_k_w_per_m_k": [1.14, 1.01, 1.01], "by_temperature_w_per_m_k": {"100 K": 0.473, "150 K": 0.7, "200 K": 0.86, "250 K": 0.972, "300 K": 1.05, "400 K": 1.16, "500 K": 1.21, "600 K": 1.25}}, "dielectric_response": {"method": "Perturbation theory in r²SCAN+rVV10 by our DFT code, on a shifted 2×2×2 mesh, with the ions' part from the harmonic modes at Γ. One soft mode can dominate that part in a cell.", "known_error": "These weren't themselves checked against measurements. In 356 oxide cells both constants were a median 2% above those of a method in VASP, whose static constant erred by about 25% against measured oxides. That one was 1.6 to 1.8 times too high for five of nine films with much La or Zr, and only 0.4 to 0.6 of the four highest measured constants, those of Nb₂O₅, SrTa₂O₆, LaLuO₃ and a bismuth borate.", "electronic_dielectric_constant": 3.3, "static_dielectric_constant": 9.64, "mean_born_charges_e": {"Al": 2.51, "Ca": 2.37, "N": -2.26, "O": -2.0, "Si": 2.84}}, "run_times": ["r²SCAN+rVV10 relaxation, perturbation theory with a field and Allen–Feldman sums in our DFT code (97 atoms): 417 s on 16 vCPUs (AMD EPYC)."]}